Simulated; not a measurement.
{"formula": "TlIn2WF8", "space_group": "C2/m", "property": "magnetic ordering temperature, exchange couplings and magnons", "method": {"name": "r²SCAN+U (U = 3 eV on W) fit to collinear orders' energies, with a classical Monte Carlo", "program": "The DFT code and UppASD 6.0.2", "known_error": "On oxides and fluorides with a U it was mostly too low, and came within a quarter of the measured ordering temperature for 7 of 9 in our first test but only 1 of 11 in a second, where it gave 0.1 to 2 times the measured one, and it was far too high for a ferromagnetic iodide."}, "notes": ["The couplings are from the energies of collinear orders, with the relaxed crystal held. 10 runs were made, in cells of up to 24 atoms. The k-meshes have 45 to 50 points.", "The Curie–Weiss temperature is much rougher than an ordering temperature, and can have the wrong sign where couplings compete.", "With the same couplings, quantum spins S would have mean-field and Curie–Weiss temperatures (S + 1)/S times as large as these classical ones.", "With a U the couplings and magnons may still be too strong. Classical spins order too low, which can hide that in the temperature.", "The values leave out spin–orbit coupling.", "The remaining notes are on the crystal's structure and ground state.", "The gap in r²SCAN+U may be too narrow, but a U on Mo or W can also open a gap in a crystal that is really a metal.", "The magnetic orders were compared without spin–orbit coupling, which is strong on W, and can change which is lowest.", "r²SCAN+U can choose the wrong magnetic order, or give one to a crystal that really has none."], "caution": "Some of these results are doubtful; see the notes after them.", "values": {"neel_temperature_K": null}, "structure": {"cell": {"a": 7.982, "b": 7.874, "c": 6.98, "beta": 99.96}, "sites": [["Tl", "2a", 0, 0, 0], ["In", "4i", 0.49, 0, 0.7336], ["W", "2c", 0, 0, 0.5], ["F", "4g", 0, 0.3432, 0], ["F", "4i", 0.2109, 0, 0.7146], ["F", "8j", 0.104, 0.1753, 0.3621]], "relaxed_in": "r²SCAN+U (U = 3 eV on W)", "starting_structure": "a calculated one from the Alexandria database"}, "ground_state": {"method": "r²SCAN+U", "program": "dft", "energy_above_hull_meV_per_atom": 184, "magnetic_order": "antiferromagnetic"}, "notes_on_the_results": {"notes": ["The fit is too poor for any of the figures below to be given as a value. Such a misfit comes from couplings of more than two spins, from orbitals that are filled differently in different orders, or from longer couplings than could be fitted.", "They are fitted to E = −Σ J e·e over pairs of unit vectors, so a positive J favours parallel spins. There are 4 couplings, out to 8.4 Å, which take in those of longer bonds. Of the couplings, 3 are too small to tell from none, and taken as none. The fit has no separate term for one bond within that reach, at 7.98 Å, so its coupling is either missing or taken in by others. The fit misses the energies by 14 meV per spin, where those energies span 50 meV per spin. The spins are W 1.9 μB, by the orders' net moments.", "The chief couplings in meV, each with the first atom's number of such neighbours and how their spins lie: W–W −16.4 (2 at 6.98 Å, opposed).", "All of one atom's couplings add up to: W +32.9 meV. In such a sum each counts as positive where it favours this order. In the model, parallel spins lie 33 meV per spin above this order, with the structure held.", "In the model this order is stable against every small turn, so no spiral, canting or other order lies lower.", "In a classical Monte Carlo (UppASD) it orders at 4.3 K, against 127 K in mean field. Its couplings of over a twentieth of the strongest join the spins only into chains. The Monte Carlo's figure then rests on what little holds the order together, and on the shape of the sample that was simulated, so it isn't given as a value. Whether and where the real crystal orders would also depend on quantum fluctuations and on the anisotropy, which is left out. The Curie–Weiss temperature is −127 K for these classical spins.", "Magnons, by UppASD's linear spin-wave theory without anisotropy: their band is 34 meV wide, and long waves travel at 36 km/s in the fastest direction. The long waves' speed in the slowest direction couldn't be settled.", "The remaining notes are on the crystal's structure and ground state.", "The crystal's relaxation began in space group P-1 with 12 atoms in the primitive cell, and ended within 0.03 Å of the higher symmetry of space group C2/m.", "The lowest calculated mixture of competing phases rests on the fitted energy of W, with which that metal's compounds are usually off by 0.1 eV for each of its atoms, and seldom by over 0.3. Alloys and other metal-rich compounds of W are left out in r²SCAN+U, and one of them might lower the mixture."]}, "run_times": {"this_property": ["r²SCAN+U single point, 10 runs (24 atoms, spin-polarised): from 18 s to 57 s (both of those: 45 k-points) on 16 vCPUs (Intel Xeon), summing to 5.6 min.", "UppASD, classical Heisenberg Monte Carlo temperature scan with the model's ground state and spin waves (2 spins and 2 couplings per cell, supercells of some thousands of spins): 19 s on 16 vCPUs (Intel Xeon).", "Together these used 94 vCPU-minutes."]}}